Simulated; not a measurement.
{"formula": "LaAlNpO6", "space_group": "P-31c", "property": "refractive index and optical absorption", "method": {"name": "r²SCAN by independent particles, moved to HSE06's gap, without excitons, local fields, phonons or spin–orbit coupling", "program": "dft", "known_error": "We have no test on magnets, and in our tests on 54 other crystals with direct gaps over 1.2 eV, it missed the refractive index measured below the gap by 3% on average."}, "notes": ["Spin–orbit coupling, which is left out, splits a partly filled f shell, and may change the gap and this spectrum markedly.", "The onsets share the error of HSE06's gap. We have no test on such magnets, and in our tests on four magnetic dioxides of actinides HSE06 missed the measured gap by 0.3 eV on average.", "Coordinates of k are in the reciprocal axes of the conventional cell.", "The remaining notes are on the crystal's structure and ground state.", "A partly filled 5f shell has several states in r²SCAN, and a calculation can end in one that is up to 0.1 eV per atom above the lowest, with another gap and another ranking of the magnetic orders.", "The ground state's moments on neptunium are the spins alone, without the orbital moments that spin–orbit coupling brings. The real moments on neptunium, and their order, may be quite different, or they may vanish.", "r²SCAN puts the filled 5f levels of neptunium too high and the empty ones too low, so the real gap may be much wider than r²SCAN's, as it was by 1.5 to 2 eV in our tests of three dioxides.", "With spin–orbit coupling a gap in r²SCAN is usually too narrow, so it needn't be nearer the real one than the gap without.", "r²SCAN can choose the wrong magnetic order, or give one to a crystal that really has none."], "caution": "The crystal's structure or ground state is in some doubt; see the notes after the results.", "values": {"refractive_index_at_long_wavelengths": 2.02, "electronic_permittivity": 4.08, "refractive_index_at_589_nm": 2.07, "refractive_index_at_589_nm_by_polarisation": {"across c": 2.11, "along c": 2.0}, "birefringence_at_long_wavelengths": 0.098, "birefringence_at_589_nm": 0.109, "abbe_number": 28, "onset_of_direct_absorption_at_1_per_μm_eV": 3.78, "onset_above_band_gap_eV": 0.14, "onset_of_direct_absorption_at_10_per_μm_eV": 4.64, "direct_absorption_at_589_nm_per_μm": 0, "efficiency_of_an_ideal_solar_cell_0.5_μm_thick_by_direct_absorption_percent": 0.3}, "structure": {"cell": {"a": 5.253, "c": 10.439}, "sites": [["La", "2b", 0, 0, 0], ["Al", "2c", "1/3", "2/3", 0.25], ["Np", "2d", "2/3", "1/3", 0.25], ["O", "12i", 0.0195, 0.3752, 0.1461]], "relaxed_in": "r²SCAN", "starting_structure": "a calculated one from the Alexandria database"}, "ground_state": {"method": "r²SCAN", "program": "dft", "energy_above_hull_meV_per_atom": 44, "magnetic_order": "ferromagnetic", "kind_of_order_is_decided_in_this_method": false}, "notes_on_the_results": {"notes": ["Every transition is moved up by 1.68 eV, which makes the least direct gap 3.75 eV, as in HSE06. The band gap in HSE06 is 3.64 eV, and without phonons nothing is absorbed between the two.", "The transition across r²SCAN's least direct gap, at a point near k = (0.25, 0, 0), is forbidden or nearly so: its Kane energy 2|p|²/m is under 0.01 eV. The first transition at that point whose mean Kane energy is 1 eV or more lies 2.98 eV higher.", "The polarisations' onsets lie close together: their spread, from where one reaches 1 per μm to where all do, is 0.04 eV.", "Up to 11 eV, the mean ε₂, smoothed by 0.1 eV, has peaks of 2.2 at 4.8 eV, 3.5 at 5.6 eV, 4.2 at 6.9 eV and 4.2 at 7.5 eV.", "In a magnet one shift for all transitions is crude, and those within an ion's own shell, which colour many such crystals, are missing. With Np, spin–orbit coupling could lower the edge by anything from almost nothing to about 1.2 eV, and no value from this spectrum is corrected for that. If p, d or f levels of Np form a band edge, spin–orbit coupling mixes them, which can brighten a weak or forbidden transition, though not one that parity forbids. r²SCAN misplaces the f levels of La and Np, so the transitions from or to them are unreliable.", "The remaining notes are on the crystal's structure and ground state.", "The magnetic order is undecided, since the lowest states are too close to rank with confidence."]}, "run_times": {"this_property": ["HSE06 single point with band energies, 2 runs (18 atoms, 32 k-points, bands at 1 k-point, spin-polarised): 2.6 to 2.7 min each on 16 vCPUs (Intel Xeon).", "PBEsol+U single point, 2 runs (18 atoms, 12 k-points, spin-polarised): 12 to 13 s each on 4 vCPUs (Intel Xeon).", "PBEsol+U search for the lowest filling of the orbitals (18 atoms, 12 k-points, spin-polarised, light settings): 1.9 min on 4 vCPUs (Intel Xeon).", "r²SCAN single point with independent-particle optics, 2 runs (18 atoms, 196 k-points, spin-polarised): 26 s (1 k-point for the optics, 74 empty bands) and 8.9 min (102 empty bands, k·p interpolation between the k-points) on 16 vCPUs (Intel Xeon).", "Together these used 4.1 vCPU-hours."]}}